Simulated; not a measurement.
{"formula": "Mg2PdF8", "space_group": "C2/m", "property": "effective masses", "method": {"name": "r²SCAN without spin–orbit coupling or phonons, as the bare bands' conductivity masses, averaged over each edge's carriers at 300 K", "program": "The DFT code and BoltzTraP2 26.3.1"}, "notes": ["A carrier's mass is the harmonic mean over directions.", "The distance to the next band is the least at one k-point, among the states within 0.1 eV of the edge.", "Coordinates of k are in the reciprocal axes of the conventional cell.", "The remaining notes are on the crystal's structure and ground state.", "In our tests on compounds of Rh, Ir, Pd, Pt or Au with oxygen or a halogen, the gap in r²SCAN was typically 30 to 50% narrower than HSE06's, which may itself be too wide."], "caution": "Some of these results are doubtful; see the notes after them.", "structure": {"cell": {"a": 9.241, "b": 6.746, "c": 4.086, "beta": 91.62}, "sites": [["Mg", "4i", 0.3802, 0, 0.2372], ["Pd", "2a", 0, 0, 0], ["F", "4i", 0.1707, 0, 0.2739], ["F", "4i", 0.4044, 0, 0.7397], ["F", "8j", 0.1004, 0.2038, 0.7707]], "relaxed_in": "r²SCAN", "starting_structure": "a calculated one from the Alexandria database"}, "values": {"electron_mass_mₑ": 5.9, "electron_masses_by_direction_mₑ": {"at 5° from a": 3.5, "along b": 6.2, "at 5° from the normal to the ab plane": 17}, "electron_density_of_states_mass_mₑ": 8.4, "effective_density_of_conduction_states_at_300_K_per_cm3": 6.1e+20, "conduction_bottom_at": "zone-boundary point k = (1, 0, −0.5)", "distance_to_the_next_conduction_band_eV": 0.08, "hole_mass_mₑ": 6.5, "hole_masses_by_direction_mₑ": {"at 2° from c": 4.9, "along b": 5.0, "at 2° from the normal to the bc plane": 16}, "hole_density_of_states_mass_mₑ": 15, "effective_density_of_valence_states_at_300_K_per_cm3": 1.4e+21, "valence_top_at": "zone-boundary point k = (0.5, 0.5, −0.5)", "distance_to_the_next_valence_band_eV": 0.07}, "ground_state": {"method": "r²SCAN", "program": "dft", "energy_above_hull_meV_per_atom": 70, "magnetic_order": "none"}, "notes_on_the_results": {"notes": ["The gap of these bands, 2.39 eV, is well under HSE06's with spin–orbit coupling, 4.12, so their edges may be other states than the real ones, or have other shapes."], "on_the_method": {"known_error": "We have no test on bands as narrow as its electrons' and holes', whose masses depend strongly on the functional, and whose real carriers often hop as small polarons."}}, "run_times": {"this_property": ["r²SCAN single point with band energies, 3 runs (11 atoms, 80 k-points): from 7 s (bands at 1 k-point) to 15 s (bands at 113 k-points) on 4 vCPUs (AMD EPYC), summing to 30 s.", "r²SCAN single point with band energies, 3 runs (11 atoms, 80 k-points): from 6 s (bands at 299 k-points) to 12 s (bands at 320 k-points) on 16 vCPUs (AMD EPYC), summing to 26 s.", "BoltzTraP2, band interpolation and Boltzmann transport (11 atoms, 5 bands, 406 irreducible k-points): 12 s on 4 vCPUs (AMD EPYC).", "Together these used 9.7 vCPU-minutes."]}}